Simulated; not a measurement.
{"material": "amorphous Hf₀.₇B₀.₃O₁.₈₅ on monolayer MoS₂", "family": "amorphous insulators on monolayer channels", "design": {"channel": "MoS2", "host": "Hf", "guest": "B", "share": 0.3, "nitrogen": 0}, "what": "one periodic stack of amorphous Hf₀.₇B₀.₃O₁.₈₅ and monolayer MoS₂, with two interfaces", "formula": "Hf28Mo12B12H8O78S24", "method": "A stack is periodic, with one perfect trigonal prismatic sheet of 12 formula units between the two faces of a film of the insulator. The film was melted and quenched alone by the learned potential PET-MAD, with every mass set to 25 u, and four hydrogens on each face, which extra anions balance (two H₂O in an oxide). Restraints kept it within 21 Å, the anions apart, and each hydrogen on an anion near its face. That potential, with D3's dispersion, laid the sheet on the film and set the stack's height. Then r²SCAN+rVV10 relaxed its atoms for up to about eight steps at Γ, and r²SCAN at one other k-point lined up the sheet and the film's middle by the potentials at their atoms. The insulator's edges are medians over 6 cells of the glass alone, which PET-MAD quenched and r²SCAN relaxed. They are from PBE0 with 1/ε∞ of exact exchange, in one snapshot of PET-MAD's zero-point and 300 K vibrations. The sheet is cut from the 2H crystal, as r²SCAN+rVV10 relaxes that. Its edges are the free sheet's in HSE06, each moved as spin–orbit coupling moves r²SCAN's. The code is our DFT code, but for the crystal, the spin–orbit shifts and the glass's ε∞, which are VASP's.", "check_against_measurements": {"summary": "This method failed its check, against 20 barriers for holes by photoemission on MoS₂ and WS₂ of one or more layers. A change of insulator was 1.31 eV off (root mean square), where 0.5 was allowed and predicting no change gives 1.28. The values were 1.0 eV off, and the worst, one each of TiO₂ and ZnO, 2.5 eV. Three changes of channel on silica were 0.95 eV off, against 0.57. Six conduction edges by internal photoemission were from 0.4 eV too low to 1.4 eV too high. These figures are from before hydrogen was tethered to the anions in the melt. The channel's gap, which the barrier for electrons subtracts, is unchecked, as are the density, the permittivity and the bonds.", "properties": {}}, "caveats": ["The barriers rest on the dipoles of the film's faces, which the potential and the assumed amount of hydrogen set, and the standard errors leave that out. The potential feels no long-range field, and nothing keeps a film unpolarised. So a stack's barriers are for the film's middle, between faces whose own can differ by 2 eV. An insulator that is grown on a sheet may meet it quite differently, and its screening of the sheet's gap isn't included.", "A stack has a gap if r²SCAN gives it over 0.3 eV at its one k-point. The others are averaged in, and the mean is unsound if they are the majority.", "By our own rule, a cell is partly crystallised if its cations' strongest Bragg peak is over half a perfect crystal's. Glassy ones have 0.15 to 0.4 of it, and some lie between.", "The hybrid's gaps of these glasses can miss those of real films by about 2 eV either way. Silica's is 9.9 eV against a measured 8.9 (Afanas'ev and Stesmans, 2000).", "The quick quench leaves defects in some films, such as molecules of water, or silicon with under four anions."], "against_photoemission": "This very pair wasn't compared. In the check's HfO₂ on multilayer MoS₂, the barrier for holes is 0.19 eV above the median of 2 series of measurements (whose values span 0.2 eV). This design may miss by another amount.", "this_stack": {"electron_barrier_ev": 2.451, "hole_barrier_ev": 2.277, "r2scan_gap_at_one_k_point_ev": 2.139}, "mean_of_all_stacks": {"electron_barrier_ev": 2.389, "hole_barrier_ev": 2.337, "percent_with_a_gap": 100.0}, "partly_crystallised": false, "strongest_bragg_peak_of_the_cations": 0.201, "closest_pair_across_without_hydrogen": {"atoms": "S–O", "angstrom": 3.1}, "hydrogens_on_no_anion": 0, "oxygens_with_two_or_more_hydrogens": 1, "quench_ps": 14.7, "structure_from_learned_potential": {"lattice_angstrom": [[11.0, 0.0, 0.0], [-5.5, 9.526, 0.0], [0.0, 0.0, 26.183]], "sites_fractional": [["Mo", 0.1715, 0.673, 0.0636], ["S", 0.8385, 0.3402, 0.0038], ["S", 0.8384, 0.3405, 0.1227], ["Mo", 0.3383, 0.0065, 0.0637], ["S", 0.005, 0.6726, 0.0041], ["S", 0.0042, 0.6726, 0.1228], ["Mo", 0.1718, 0.1733, 0.0636], ["S", 0.8383, 0.8389, 0.0036], ["S", 0.8374, 0.8392, 0.1225], ["Mo", 0.3383, 0.5065, 0.0635], ["S", 0.0061, 0.1736, 0.0038], ["S", 0.0047, 0.1732, 0.1225], ["Mo", 0.5033, 0.838, 0.0631], ["S", 0.1725, 0.5075, 0.0042], ["S", 0.1716, 0.5067, 0.1229], ["Mo", 0.5045, 0.3398, 0.0635], ["S", 0.172, 0.0067, 0.0043], ["S", 0.1714, 0.0065, 0.1229], ["Mo", 0.6712, 0.6726, 0.0631], ["S", 0.3381, 0.3399, 0.0043], ["S", 0.3383, 0.3403, 0.1228], ["Mo", 0.8399, 0.0061, 0.0628], ["S", 0.5043, 0.6721, 0.0038], ["S", 0.5052, 0.6731, 0.1227], ["Mo", 0.6715, 0.1745, 0.0633], ["S", 0.3373, 0.8398, 0.0041], ["S", 0.3382, 0.8398, 0.1227], ["Mo", 0.838, 0.5063, 0.0633], ["S", 0.5042, 0.1732, 0.0042], ["S", 0.5048, 0.1738, 0.1229], ["Mo", 0.0045, 0.8392, 0.0634], ["S", 0.6713, 0.506, 0.0039], ["S", 0.6715, 0.5069, 0.1226], ["Mo", 0.0052, 0.3401, 0.0632], ["S", 0.6716, 0.0071, 0.0045], ["S", 0.6719, 0.0055, 0.1212], ["O", 0.4809, 0.379, 0.5107], ["B", 0.9862, 0.2647, 0.8664], ["O", 0.5897, 0.055, 0.5281], ["O", 0.8269, 0.3981, 0.6805], ["Hf", 0.1555, 0.1782, 0.3822], ["O", 0.3821, 0.9531, 0.6241], ["O", 0.1071, 0.5103, 0.7366], ["Hf", 0.8667, 0.09, 0.6504], ["O", 0.5778, 0.1035, 0.3349], ["Hf", 0.5644, 0.9704, 0.5962], ["O", 0.9834, 0.0249, 0.3477], ["O", 0.1693, 0.9038, 0.5589], ["B", 0.4444, 0.4989, 0.7047], ["O", 0.1002, 0.5925, 0.3406], ["O", 0.8481, 0.7273, 0.5506], ["Hf", 0.3829, 0.6315, 0.6172], ["O", 0.6806, 0.4897, 0.6134], ["O", 0.7182, 0.8663, 0.2826], ["B", 0.6493, 0.468, 0.4125], ["O", 0.7253, 0.4088, 0.5291], ["O", 0.6948, 0.9836, 0.3725], ["O", 0.0611, 0.7552, 0.4724], ["O", 0.0719, 0.9706, 0.7605], ["O", 0.5762, 0.5294, 0.6884], ["Hf", 0.0153, 0.3898, 0.3634], ["O", 0.9497, 0.4229, 0.429], ["B", 0.3611, 0.8684, 0.667], ["O", 0.7109, 0.1391, 0.6358], ["Hf", 0.5054, 0.2342, 0.351], ["O", 0.2926, 0.5101, 0.5549], ["O", 0.9478, 0.5151, 0.6024], ["O", 0.3492, 0.1016, 0.5081], ["O", 0.9932, 0.7019, 0.7339], ["O", 0.4513, 0.8124, 0.6622], ["O", 0.5386, 0.4746, 0.3868], ["O", 0.2659, 0.7286, 0.4638], ["O", 0.2482, 0.8357, 0.3632], ["O", 0.4527, 0.7787, 0.5594], ["O", 0.3211, 0.2211, 0.3439], ["O", 0.5608, 0.6054, 0.6029], ["O", 0.7725, 0.5255, 0.3734], ["Hf", 0.4075, 0.5354, 0.3713], ["O", 0.3419, 0.454, 0.6654], ["Hf", 0.8188, 0.8948, 0.5326], ["O", 0.6768, 0.916, 0.8874], ["O", 0.9166, 0.8826, 0.4598], ["Hf", 0.4339, 0.7014, 0.4831], ["O", 0.5938, 0.3202, 0.4231], ["Hf", 0.1148, 0.9101, 0.697], ["O", 0.1839, 0.5806, 0.6328], ["O", 0.0244, 0.7504, 0.6445], ["B", 0.2622, 0.9523, 0.3914], ["O", 0.6562, 0.1099, 0.231], ["O", 0.8839, 0.2523, 0.3148], ["O", 0.2688, 0.8526, 0.7027], ["O", 0.0927, 0.6056, 0.5267], ["B", 0.6065, 0.5409, 0.6373], ["Hf", 0.2056, 0.4363, 0.7737], ["O", 0.0388, 0.2754, 0.6287], ["O", 0.972, 0.1958, 0.4128], ["O", 0.0094, 0.751, 0.3494], ["B", 0.7332, 0.5123, 0.3202], ["O", 0.1582, 0.9742, 0.4072], ["O", 0.356, 0.5021, 0.4555], ["Hf", 0.5633, 0.2359, 0.4981], ["B", 0.8016, 0.0135, 0.8664], ["O", 0.0845, 0.3255, 0.51], ["Hf", 0.281, 0.3456, 0.5103], ["O", 0.0456, 0.2632, 0.819], ["Hf", 0.0725, 0.4333, 0.5738], ["O", 0.0209, 0.0275, 0.538], ["Hf", 0.1916, 0.2327, 0.657], ["O", 0.8631, 0.9767, 0.83], ["O", 0.6863, 0.1669, 0.4551], ["O", 0.0077, 0.911, 0.2457], ["O", 0.5407, 0.9113, 0.4556], ["O", 0.2745, 0.102, 0.6646], ["O", 0.7419, 0.9376, 0.5972], ["O", 0.1507, 0.2536, 0.7323], ["O", 0.7813, 0.0281, 0.484], ["O", 0.5096, 0.6405, 0.3075], ["B", 0.6422, 0.0339, 0.4804], ["O", 0.1989, 0.3829, 0.3611], ["Hf", 0.8944, 0.71, 0.4175], ["O", 0.2714, 0.2453, 0.583], ["Hf", 0.8994, 0.2657, 0.476], ["Hf", 0.3312, 0.0948, 0.5893], ["Hf", 0.7143, 0.0711, 0.2965], ["O", 0.5372, 0.2072, 0.5845], ["O", 0.196, 0.1871, 0.4574], ["B", 0.5742, 0.7789, 0.297], ["O", 0.7206, 0.5654, 0.4547], ["Hf", 0.0122, 0.5639, 0.684], ["O", 0.0465, 0.3788, 0.8969], ["Hf", 0.8426, 0.9761, 0.4077], ["B", 0.1155, 0.7196, 0.3487], ["O", 0.6281, 0.7204, 0.5045], ["Hf", 0.9803, 0.0815, 0.7712], ["Hf", 0.0105, 0.709, 0.5713], ["O", 0.4414, 0.7147, 0.3987], ["O", 0.6417, 0.3806, 0.3054], ["O", 0.8347, 0.0594, 0.7226], ["O", 0.2712, 0.5364, 0.8404], ["Hf", 0.883, 0.8274, 0.3021], ["Hf", 0.4845, 0.9127, 0.3789], ["O", 0.3994, 0.0411, 0.4027], ["O", 0.408, 0.5099, 0.752], ["O", 0.8666, 0.2905, 0.5532], ["B", 0.1446, 0.6932, 0.485], ["O", 0.7911, 0.7842, 0.3766], ["O", 0.0167, 0.0296, 0.6601], ["O", 0.7846, 0.624, 0.2891], ["Hf", 0.7481, 0.3375, 0.6087], ["O", 0.509, 0.8573, 0.3037], ["O", 0.4227, 0.135, 0.2691], ["O", 0.8641, 0.1516, 0.8837], ["Hf", 0.1369, 0.9866, 0.4901], ["Hf", 0.6523, 0.5498, 0.5346], ["H", 0.6491, 0.0781, 0.1963], ["H", 0.0679, 0.9467, 0.2166], ["H", 0.4986, 0.132, 0.2506], ["H", 0.395, 0.1897, 0.2485], ["H", 0.3657, 0.6098, 0.8468], ["H", 0.1364, 0.4532, 0.8833], ["H", 0.6482, 0.9567, 0.914], ["H", 0.9955, 0.6956, 0.7704]]}, "structure_after_r2scan": {"lattice_angstrom": [[11.0, 0.0, 0.0], [-5.5, 9.526, 0.0], [0.0, 0.0, 26.183]], "sites_fractional": [["Mo", 0.181, 0.6805, 0.0666], ["S", 0.8481, 0.3475, 0.0064], ["S", 0.8479, 0.3471, 0.126], ["Mo", 0.3481, 0.0137, 0.0664], ["S", 0.0144, 0.6802, 0.0068], ["S", 0.0141, 0.6802, 0.1262], ["Mo", 0.1811, 0.1807, 0.0664], ["S", 0.8483, 0.8467, 0.0062], ["S", 0.8474, 0.847, 0.1257], ["Mo", 0.3477, 0.5138, 0.0665], ["S", 0.0157, 0.1811, 0.0063], ["S", 0.0141, 0.1802, 0.1258], ["Mo", 0.5133, 0.8459, 0.0659], ["S", 0.1814, 0.5143, 0.0069], ["S", 0.1806, 0.5134, 0.126], ["Mo", 0.5144, 0.3474, 0.0663], ["S", 0.1811, 0.0137, 0.0069], ["S", 0.1811, 0.0136, 0.126], ["Mo", 0.6811, 0.6807, 0.066], ["S", 0.3476, 0.3473, 0.0067], ["S", 0.3478, 0.3472, 0.1261], ["Mo", 0.8492, 0.0138, 0.0656], ["S", 0.5138, 0.6796, 0.0064], ["S", 0.5146, 0.6806, 0.1259], ["Mo", 0.6814, 0.1816, 0.0661], ["S", 0.3469, 0.8468, 0.0065], ["S", 0.3482, 0.8471, 0.1261], ["Mo", 0.8478, 0.5136, 0.0664], ["S", 0.5142, 0.1808, 0.0066], ["S", 0.5146, 0.181, 0.1259], ["Mo", 0.014, 0.8466, 0.0664], ["S", 0.6812, 0.5136, 0.0066], ["S", 0.6812, 0.5143, 0.126], ["Mo", 0.0143, 0.3469, 0.0661], ["S", 0.681, 0.0143, 0.0069], ["S", 0.6815, 0.0125, 0.1243], ["O", 0.4787, 0.3785, 0.5097], ["B", 0.9921, 0.265, 0.8675], ["O", 0.5896, 0.0555, 0.527], ["O", 0.8258, 0.3971, 0.6796], ["Hf", 0.151, 0.1748, 0.3805], ["O", 0.376, 0.9496, 0.6228], ["O", 0.1047, 0.5068, 0.7347], ["Hf", 0.865, 0.0885, 0.6489], ["O", 0.5765, 0.1017, 0.3364], ["Hf", 0.5613, 0.9722, 0.5951], ["O", 0.9787, 0.0217, 0.3461], ["O", 0.1649, 0.9037, 0.5573], ["B", 0.4414, 0.4977, 0.7034], ["O", 0.0963, 0.5894, 0.3394], ["O", 0.846, 0.7252, 0.5503], ["Hf", 0.3816, 0.6313, 0.6154], ["O", 0.6747, 0.4848, 0.6124], ["O", 0.7123, 0.8637, 0.2819], ["B", 0.6472, 0.4654, 0.4114], ["O", 0.722, 0.4051, 0.5275], ["O", 0.69, 0.9779, 0.3721], ["O", 0.0569, 0.7507, 0.4711], ["O", 0.0688, 0.9696, 0.7597], ["O", 0.5744, 0.5311, 0.6874], ["Hf", 0.0131, 0.3874, 0.3626], ["O", 0.9488, 0.4208, 0.4283], ["B", 0.3569, 0.8659, 0.666], ["O", 0.7092, 0.1382, 0.6349], ["Hf", 0.502, 0.2317, 0.3504], ["O", 0.2926, 0.5096, 0.553], ["O", 0.9451, 0.513, 0.6011], ["O", 0.3453, 0.1019, 0.5071], ["O", 0.9889, 0.7001, 0.7324], ["O", 0.4477, 0.8105, 0.6609], ["O", 0.5351, 0.4693, 0.3853], ["O", 0.2616, 0.7239, 0.4609], ["O", 0.244, 0.8334, 0.3613], ["O", 0.4504, 0.7794, 0.5579], ["O", 0.3169, 0.2172, 0.3428], ["O", 0.5611, 0.6072, 0.6018], ["O", 0.7695, 0.523, 0.3722], ["Hf", 0.4041, 0.5314, 0.3711], ["O", 0.3404, 0.4522, 0.6634], ["Hf", 0.8141, 0.8914, 0.5319], ["O", 0.681, 0.9182, 0.8892], ["O", 0.9123, 0.8793, 0.459], ["Hf", 0.4304, 0.6977, 0.4825], ["O", 0.5921, 0.3178, 0.4224], ["Hf", 0.1114, 0.909, 0.6963], ["O", 0.1824, 0.5793, 0.6311], ["O", 0.0254, 0.7503, 0.6429], ["B", 0.2564, 0.9487, 0.39], ["O", 0.6463, 0.1063, 0.2324], ["O", 0.8808, 0.2479, 0.315], ["O", 0.2656, 0.8506, 0.702], ["O", 0.0945, 0.6062, 0.5261], ["B", 0.6039, 0.5402, 0.6361], ["Hf", 0.2021, 0.435, 0.7732], ["O", 0.0368, 0.274, 0.6275], ["O", 0.9688, 0.1925, 0.4118], ["O", 0.0051, 0.7477, 0.3475], ["B", 0.7292, 0.5091, 0.3191], ["O", 0.151, 0.9685, 0.4059], ["O", 0.3533, 0.4982, 0.4541], ["Hf", 0.5604, 0.2326, 0.4968], ["B", 0.8047, 0.0149, 0.8671], ["O", 0.0824, 0.325, 0.5085], ["Hf", 0.2776, 0.3419, 0.509], ["O", 0.0467, 0.263, 0.8189], ["Hf", 0.0703, 0.4313, 0.5724], ["O", 0.0157, 0.0272, 0.5365], ["Hf", 0.1898, 0.2324, 0.656], ["O", 0.8596, 0.9783, 0.8282], ["O", 0.6828, 0.1633, 0.4531], ["O", 0.0061, 0.9052, 0.2451], ["O", 0.5354, 0.9082, 0.4556], ["O", 0.2708, 0.1008, 0.6635], ["O", 0.7379, 0.9368, 0.5957], ["O", 0.1499, 0.2535, 0.7312], ["O", 0.7767, 0.024, 0.4829], ["O", 0.5035, 0.6369, 0.3067], ["B", 0.6395, 0.0318, 0.4792], ["O", 0.1956, 0.3797, 0.36], ["Hf", 0.8918, 0.7077, 0.4161], ["O", 0.2677, 0.2434, 0.5818], ["Hf", 0.8962, 0.2622, 0.4749], ["Hf", 0.3274, 0.0924, 0.5883], ["Hf", 0.7099, 0.0678, 0.2969], ["O", 0.5341, 0.202, 0.584], ["O", 0.1918, 0.1842, 0.4559], ["B", 0.5682, 0.7755, 0.2968], ["O", 0.7181, 0.5636, 0.4535], ["Hf", 0.0107, 0.563, 0.6827], ["O", 0.0549, 0.3799, 0.8975], ["Hf", 0.8391, 0.9732, 0.407], ["B", 0.1115, 0.7169, 0.347], ["O", 0.6242, 0.7174, 0.5031], ["Hf", 0.9789, 0.0824, 0.7699], ["Hf", 0.0093, 0.7075, 0.5702], ["O", 0.4418, 0.7118, 0.3984], ["O", 0.6387, 0.3767, 0.3043], ["O", 0.8351, 0.0641, 0.7212], ["O", 0.2666, 0.5443, 0.838], ["Hf", 0.8772, 0.8248, 0.3009], ["Hf", 0.4798, 0.9088, 0.3792], ["O", 0.3929, 0.0377, 0.4023], ["O", 0.4033, 0.5066, 0.7507], ["O", 0.8649, 0.2894, 0.5521], ["B", 0.1417, 0.6901, 0.4833], ["O", 0.7886, 0.7819, 0.3753], ["O", 0.0136, 0.027, 0.6586], ["O", 0.7786, 0.6214, 0.2882], ["Hf", 0.7458, 0.3356, 0.6083], ["O", 0.5035, 0.854, 0.3042], ["O", 0.417, 0.1245, 0.2696], ["O", 0.8727, 0.1515, 0.886], ["Hf", 0.1321, 0.9852, 0.4889], ["Hf", 0.6499, 0.5473, 0.5331], ["H", 0.6387, 0.0735, 0.1978], ["H", 0.0822, 0.9445, 0.2212], ["H", 0.4931, 0.1206, 0.2511], ["H", 0.3892, 0.1788, 0.2488], ["H", 0.3596, 0.6141, 0.8482], ["H", 0.1412, 0.4556, 0.8818], ["H", 0.6559, 0.96, 0.9165], ["H", 0.9845, 0.6929, 0.769]]}, "definitions": "The barrier for holes is the channel's valence edge less the insulator's, and that for electrons is the insulator's conduction edge less the channel's. By our own rule, the glass's valence edge passes over one filled level for every 20 anions, which in oxides usually puts it 0.2 to 0.7 eV under the highest, and with nitrogen can put it further. Its conduction edge passes over up to as many empty levels that are spread over fewer than ten atoms.", "run_times": ["r²SCAN and HSE06 on the channel in our DFT code, 2 runs (3 to 12 atoms): 8 to 30 s each on 16 vCPUs (AMD EPYC, Intel Xeon).", "melt, quench and vibrations of the glass with PET-MAD, 6 runs (114 atoms): 2,538 to 2,713 s each on 4 vCPUs (AMD EPYC).", "r²SCAN relaxation of the glass in our DFT code, 6 runs (114 atoms): 170 to 969 s each on 16 vCPUs (AMD EPYC, Intel Xeon).", "levels of the glass in our DFT code, once with HSE06 and twice with dielectric-dependent PBE0, 6 runs (114 atoms): 505 to 909 s each on 16 vCPUs (AMD EPYC, Intel Xeon).", "melt and quench of the film with PET-MAD, 16 runs (126 atoms): 1,660 to 2,568 s each on 4 vCPUs (AMD EPYC).", "relaxation of the sheet on the film with PET-MAD and D3, 16 runs (162 atoms): 400 to 730 s each on 4 vCPUs (AMD EPYC).", "r²SCAN+rVV10 relaxation of the stack in our DFT code, 16 runs (162 atoms): 93 to 201 s each on 16 vCPUs (AMD EPYC, Intel Xeon)."]}